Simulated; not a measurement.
{"formula": "C10H8N2O8", "space_group": "P2_1/c", "property": "orbital make-up of the electronic states", "method": {"name": "r²SCAN+rVV10, with Löwdin's projections of the states", "program": "our DFT code", "known_error": "In our tests on 61 crystals, our DFT code and VASP agreed within 0.05 eV on a centre and 1 point on a share nine times in ten, but another choice of orbitals often changes a share by 10 to 60% of itself, and typically moves a centre by 0.1 eV, or by 0.3 for an early metal's d and 0.7 for a metal's p."}, "notes": ["Our DFT code projects the states on free atoms' orbitals, made orthogonal by Löwdin's method, and our own script averages over energy, so counts and shares are approximate.", "A shell's centre is the mean energy of the middle 80% of its filled states, over all its element's atoms, and its marks are the means around their 10% and 90% points. Its count includes its share of the bonds, so a formally empty shell has one too.", "Energies are from the valence-band top, and states are counted down to −12 eV. A shell may have gaps between its marks, so its centre is a mean and needn't be a level. Weight in a distant band can pull a mark far out, and the centre too.", "The shares of the highest filled and the lowest empty state are means over any states that are degenerate with them. Those within 0.3 eV can differ, since a flatter band nearby can outweigh that state.", "The rest of the states lies in shells that aren't named, such as most elements' outer s, or in no orbital, as between the atoms.", "The remaining notes are on the crystal's structure and ground state.", "In a crystal of molecules, the gap in r²SCAN+rVV10 was typically 35 to 45% narrower than by G₀W₀ in our tests."], "caution": "Some of these results are doubtful; see the notes after them.", "structure": {"cell": {"a": 6.757, "b": 10.095, "c": 7.948, "beta": 108.66}, "sites": [["C", "4e", 0.0565, 0.1272, 0.4824], ["C", "4e", 0.1002, 0.6098, 0.9421], ["C", "4e", 0.1532, 0.2482, 0.9473], ["C", "4e", 0.1525, 0.0212, 0.4264], ["C", "4e", 0.3128, 0.075, 0.3548], ["H", "4e", 0.1759, 0.6923, 0.9], ["H", "4e", 0.2491, 0.5255, 0.43], ["H", "4e", 0.3976, 0.5784, 0.3295], ["H", "4e", 0.526, 0.1617, 0.9152], ["O", "4e", 0.1137, 0.1339, 0.972], ["O", "4e", 0.3193, 0.605, 0.4082], ["O", "4e", 0.4182, 0.2047, 0.8087], ["O", "4e", 0.4282, 0.0169, 0.2901], ["N", "4e", 0.307, 0.211, 0.3767]], "relaxed_in": "r²SCAN+rVV10", "starting_structure": "a measured one from the Crystallography Open Database"}, "values": {"filled_shells": {"C 2p": {"electrons_per_atom": 2.4, "centre_eV": -5.23, "lower_mark_eV": -9.7, "upper_mark_eV": -1.1}, "H 1s": {"electrons_per_atom": 0.4, "centre_eV": -6.68, "lower_mark_eV": -9.5, "upper_mark_eV": -3.3}, "O 2p": {"electrons_per_atom": 4.7, "centre_eV": -3.62, "lower_mark_eV": -7.7, "upper_mark_eV": -0.8}, "N 2p": {"electrons_per_atom": 3.1, "centre_eV": -5.76, "lower_mark_eV": -10.9, "upper_mark_eV": -0.3}}, "shares_within_0.3_eV_of_the_valence_band_top_percent": {"O 2p": 36, "N 2p": 32, "C 2p": 29, "H 1s": 1, "the rest": 2}, "shares_within_0.3_eV_of_the_conduction_band_bottom_percent": {"C 2p": 68, "O 2p": 29, "the rest": 2}, "shares_of_the_highest_filled_state_percent": {"O 2p": 39, "N 2p": 36, "C 2p": 22, "H 1s": 1, "the rest": 2}, "shares_of_the_lowest_empty_state_percent": {"C 2p": 68, "O 2p": 30, "the rest": 2}}, "ground_state": {"method": "r²SCAN+rVV10", "program": "our DFT code", "energy_above_hull_meV_per_atom": 277, "magnetic_order": "none"}, "notes_on_the_results": {"notes": ["What a shell has below the lowest energy that is counted, as in the 2s bands of N, O and F, is left out, so its count can be short. That limit may run through a band here, so the marks and centres of N 2p may depend on it.", "The remaining notes are on the crystal's structure and ground state.", "Its volume ends 6% smaller than in the measured structure from which it began. The calculation leaves out thermal and zero-point expansion."]}, "run_times": {"this_property": ["Our DFT code, r²SCAN+rVV10 single point with density of states (56 atoms, 48 k-points, 432-point k-mesh for the density of states): 82 s on 16 vCPUs (AMD EPYC)."]}}